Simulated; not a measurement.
{"material": "Sr₀.₅Ca₀.₅TiO₃/NaSbO₃ on NaSbO₃(001)", "family": "junctions of perovskite oxides", "design": {"substrate": "NaSbO3", "face": "001", "first": "Sr0.5Ca0.5TiO3", "second": "NaSbO3"}, "junction": "Sr₀.₅Ca₀.₅TiO₃/NaSbO₃ on NaSbO₃(001)", "structure": "perovskite", "substrate": "NaSbO₃", "face": "(001)", "method": {"program": "dft", "version": "0.2.0 for most permittivities and relaxations of superlattices", "settings": "PAW at 520 eV. Each layer is relaxed in r²SCAN as a strained bulk crystal. Its band edges are those of a dielectric-dependent hybrid, which is PBE0 with its share of exact exchange set once to the inverse of the layer's electronic permittivity in r²SCAN. r²SCAN adds the shifts from a finer k-mesh and from spin–orbit coupling. The potentials at the atoms of an r²SCAN superlattice line up the two layers, whose middles are held while the interfaces relax, and the barriers are the mean of its two interfaces'."}, "check_against_measurements": {"summary": "The barrier for holes was compared with five measured junctions (Schafranek et al., 2011; Treske et al., 2015; Baniecki et al., 2017; Kim et al., 2019; Hoffmann et al., 2026), which are too few for a verdict. Two of the five are photoemission values that their authors think 0.3 and 0.4 eV too small, and two more junctions were left out since laboratories disagree. Its mean error was 0.58 eV in a value, more than the measured values' mean size of 0.34 eV, and 0.43 eV in a change between two junctions, which beats predicting no change (0.73 eV) only through one of the five. Two barriers calculated as 1.1 eV were measured as 0.16 and 0.30 eV, and one calculated as −0.54 eV as 0.15 eV. HSE06, which hadn't been chosen beforehand, did better on the same five, with 0.37 eV in a value and 0.16 eV in a change. The barrier for electrons did worse than predicting no change, with a mean error of 1.2 eV on six junctions, whose values were derived from valence offsets and gaps, or from tunnelling fits that their authors call underestimates (Kim et al., 2017 and 2019; Cho et al., 2021). Alloys and the gaps are unchecked.", "properties": {"barrier for holes": {"bar": "missed, with too few cases, an error in a change of 0.43 eV, against a bar of 0.35 and 0.73 for predicting no change, and an error in a value of 0.58 eV, against a bar of 0.17", "least_change_taken_as_resolved": "0.75 eV"}}, "failed": {"barrier for electrons": "an error in a change of 0.83 eV, against a bar of 0.13 and 0.27 for predicting no change"}}, "warnings": "An alloy is one small ordered cell, the interfaces are undoped, and the atoms don't vibrate. Whether a layer could be grown, or would relax its strain, separate or take another structure, is untested. Each bulk layer keeps a centre of inversion, so a ferroelectric is calculated unpolarised. The superlattice's free planes can polarise. In five junctions with a titanate, barring their moves in the plane changed the r²SCAN line-up by up to 0.05 eV. Relaxed in the DFT code's r²SCAN, eleven alloys' lattice constants lay from 0.1% below to 0.8% above the interpolated ones, so an alloy's strains can be out by that much. Two B cations in equal amounts are in rock-salt order, whose gap may be far from a random alloy's. The layers share an AO plane at one interface and a BO₂ plane at the other, and the barriers are the mean of the two. Those planes leave no charge even where the cations' valences differ, so any electron gas is left out.", "definitions": "The barrier for electrons is the second layer's conduction edge less the first's, and that for holes is the first's valence edge less the second's. Of the four methods, the last is the result, and the only one that the check against measurements speaks of. The substrate only sets the lattice in the plane. Strain is positive under tension, against a lattice that in an alloy is interpolated linearly between calculated ones.", "barriers_from_the_first_layer_into_the_second_eV": {"r²SCAN": {"electrons": -0.93, "holes": 0.548}, "HSE06": {"electrons": -1.299, "holes": 0.732}, "dielectric-dependent hybrid": {"electrons": -1.061, "holes": 1.211}, "that hybrid with spin–orbit coupling": {"electrons": -1.053, "holes": 1.212}}, "calculated_alignment": "staggered (type II)", "layers": [{"material": "Sr₀.₅Ca₀.₅TiO₃", "is_an_ordered_model_of_an_alloy": true, "strains_along_the_cell_vectors_in_the_plane_percent": [-0.66, -0.66], "principal_strains_in_the_plane_percent": [-0.66, -0.66], "strain_along_the_growth_percent": 0.79, "mean_bonds_A": {"Ti–O": 1.954}, "mean_B_O_B_angles_degrees": {"in the plane": 161.2, "across the plane": 162.8}, "electronic_permittivity_r2scan": 5.65, "share_of_exact_exchange": 0.177, "orbitals_of_the_edges_r2scan": {"valence": {"O 2p": 0.996}, "conduction": {"O 2p": 0.025, "Ti 3d": 0.974}}, "gap_eV": {"r²SCAN": 2.497, "HSE06": 3.587, "dielectric-dependent hybrid": 3.661, "that hybrid with spin–orbit coupling": 3.657}, "structure_before_relaxing_A": {"symbols": ["O", "O", "O", "O", "O", "O", "O", "O", "O", "O", "O", "O", "Ti", "Ti", "Ti", "Ti", "Sr", "Ca", "Sr", "Ca"], "cell": [[5.426, 0.0, 0.0], [0.0, 5.426, 0.0], [0.0, 0.0, 7.755711]], "positions": [[1.22085, 1.49215, -0.193879], [3.93385, 1.22085, 0.193879], [1.49215, 4.20515, -0.193879], [4.20515, 3.93385, 0.193879], [0.27132, 0.0, 1.938928], [2.44168, 2.713, 1.938928], [1.22085, 1.49215, 4.071734], [3.93385, 1.22085, 3.683977], [1.49215, 4.20515, 4.071734], [4.20515, 3.93385, 3.683977], [-0.27132, 0.0, 5.816783], [2.98432, 2.713, 5.816783], [0.0, 0.0, 0.0], [2.713, 2.713, 0.0], [0.0, 0.0, 3.877856], [2.713, 2.713, 3.877856], [2.713, 0.0, 1.938928], [0.0, 2.713, 1.938928], [2.713, 0.0, 5.816783], [0.0, 2.713, 5.816783]]}, "structure_after_relaxing_A": {"symbols": ["O", "O", "O", "O", "O", "O", "O", "O", "O", "O", "O", "O", "Ti", "Ti", "Ti", "Ti", "Sr", "Ca", "Sr", "Ca"], "cell": [[5.426, 0.0, 0.0], [0.0, 5.426, 0.0], [0.0, 0.0, 7.7857]], "positions": [[1.164616, 1.548374, 7.495354], [3.900501, 1.18749, -7.9e-05], [1.525499, 4.23851, 7.785778], [4.261384, 3.877626, 0.290346], [0.162685, 0.245554, 1.946425], [2.467604, 2.550217, 1.946425], [1.164616, 1.548374, 4.183195], [3.900501, 1.18749, 3.892928], [1.525499, 4.23851, 3.892771], [4.261384, 3.877626, 3.602504], [5.263315, -0.245554, 5.839275], [2.958396, 2.875783, 5.839275], [-0.0, 0.0, 0.0], [2.713, 2.713, 0.0], [-0.0, 0.0, 3.89285], [2.713, 2.713, 3.89285], [2.770022, -0.057375, 1.946425], [0.065879, 2.647023, 1.946425], [2.655978, 0.057375, 5.839275], [-0.065879, 2.778977, 5.839275]]}}, {"material": "NaSbO₃", "is_an_ordered_model_of_an_alloy": false, "strains_along_the_cell_vectors_in_the_plane_percent": [0.0, 0.0], "principal_strains_in_the_plane_percent": [0.0, 0.0], "strain_along_the_growth_percent": 0.1, "mean_bonds_A": {"Sb–O": 1.981}, "mean_B_O_B_angles_degrees": {"in the plane": 151.1, "across the plane": 151.4}, "electronic_permittivity_r2scan": 3.89, "share_of_exact_exchange": 0.257, "orbitals_of_the_edges_r2scan": {"valence": {"O 2p": 0.999}, "conduction": {"O 2s": 0.185, "O 2p": 0.42, "Sb 5s": 0.33, "Na 3s": 0.063}}, "gap_eV": {"r²SCAN": 2.115, "HSE06": 3.02, "dielectric-dependent hybrid": 3.811, "that hybrid with spin–orbit coupling": 3.815}, "structure_before_relaxing_A": {"symbols": ["O", "O", "O", "O", "O", "O", "O", "O", "O", "O", "O", "O", "Sb", "Sb", "Sb", "Sb", "Na", "Na", "Na", "Na"], "cell": [[5.426, 0.0, 0.0], [0.0, 5.426, 0.0], [0.0, 0.0, 7.673]], "positions": [[1.22085, 1.49215, -0.191838], [3.93385, 1.22085, 0.191838], [1.49215, 4.20515, -0.191838], [4.20515, 3.93385, 0.191838], [0.271282, 0.0, 1.91825], [2.441718, 2.713, 1.91825], [1.22085, 1.49215, 4.028338], [3.93385, 1.22085, 3.644662], [1.49215, 4.20515, 4.028338], [4.20515, 3.93385, 3.644662], [-0.271282, 0.0, 5.75475], [2.984282, 2.713, 5.75475], [0.0, 0.0, 0.0], [2.713, 2.713, 0.0], [0.0, 0.0, 3.8365], [2.713, 2.713, 3.8365], [2.713, 0.0, 1.91825], [0.0, 2.713, 1.91825], [2.713, 0.0, 5.75475], [0.0, 2.713, 5.75475]]}, "structure_after_relaxing_A": {"symbols": ["O", "O", "O", "O", "O", "O", "O", "O", "O", "O", "O", "O", "Sb", "Sb", "Sb", "Sb", "Na", "Na", "Na", "Na"], "cell": [[5.426, 0.0, 0.0], [0.0, 5.426, 0.0], [0.0, 0.0, 7.681009]], "positions": [[1.101433, 1.60274, 7.337622], [3.814433, 1.11026, 0.343386], [1.611567, 4.31574, 7.337622], [4.324567, 3.82326, 0.343386], [0.472656, 0.124583, 1.920252], [2.240344, 2.837583, 1.920252], [1.101433, 1.60274, 4.183891], [3.814433, 1.11026, 3.497118], [1.611567, 4.31574, 4.183891], [4.324567, 3.82326, 3.497118], [4.953344, -0.124583, 5.760757], [3.185656, 2.588417, 5.760757], [-0.0, -0.0, 0.0], [2.713, 2.713, 0.0], [0.0, -0.0, 3.840504], [2.713, 2.713, 3.840504], [2.750811, -0.203091, 1.920252], [-0.037811, 2.509909, 1.920252], [2.675189, 0.203091, 5.760757], [0.037811, 2.916091, 5.760757]]}}], "superlattice": {"thicknesses_A": {"NaSbO₃": 21.1, "Sr₀.₅Ca₀.₅TiO₃": 25.3}, "atoms_held": [1, 3, 6, 8, 11, 14, 17, 20, 23, 26, 29, 31, 34, 36, 39, 42, 45, 48, 51, 53, 56, 59, 63, 66, 70, 73, 76, 79, 82, 85, 89, 92, 95, 98, 102, 105, 108, 111, 115, 118], "structure_before_relaxing_A": {"symbols": ["O", "O", "O", "O", "O", "O", "O", "O", "O", "O", "O", "O", "O", "O", "O", "O", "O", "O", "O", "O", "O", "O", "O", "O", "O", "O", "O", "O", "O", "O", "O", "O", "O", "Sb", "Sb", "Sb", "Sb", "Sb", "Sb", "Sb", "Sb", "Sb", "Sb", "Sb", "Na", "Na", "Na", "Na", "Na", "Na", "Na", "Na", "Na", "Na", "Na", "O", "O", "O", "O", "O", "O", "O", "O", "O", "O", "O", "O", "O", "O", "O", "O", "O", "O", "O", "O", "O", "O", "O", "O", "O", "O", "O", "O", "O", "O", "O", "O", "O", "O", "O", "O", "O", "O", "O", "Ti", "Ti", "Ti", "Ti", "Ti", "Ti", "Ti", "Ti", "Ti", "Ti", "Ti", "Ti", "Ti", "Sr", "Sr", "Sr", "Ca", "Ca", "Ca", "Sr", "Sr", "Sr", "Sr", "Ca", "Ca", "Ca"], "cell": [[5.426, 0.0, 0.0], [0.0, 5.426, 0.0], [0.0, 0.0, 46.4263]], "positions": [[1.101433, 1.60274, 46.082913], [1.101433, 1.60274, 7.337622], [1.101433, 1.60274, 15.018631], [3.814433, 1.11026, 8.024395], [3.814433, 1.11026, 15.705404], [1.611567, 4.31574, 46.082913], [1.611567, 4.31574, 7.337622], [1.611567, 4.31574, 15.018631], [4.324567, 3.82326, 8.024395], [4.324567, 3.82326, 15.705404], [0.472656, 0.124583, 1.920252], [0.472656, 0.124583, 9.601261], [0.472656, 0.124583, 17.28227], [2.240344, 2.837583, 1.920252], [2.240344, 2.837583, 9.601261], [2.240344, 2.837583, 17.28227], [1.101433, 1.60274, 4.183891], [1.101433, 1.60274, 11.8649], [1.101433, 1.60274, 19.545909], [3.814433, 1.11026, 3.497118], [3.814433, 1.11026, 11.178127], [3.814433, 1.11026, 18.859136], [1.611567, 4.31574, 4.183891], [1.611567, 4.31574, 11.8649], [1.611567, 4.31574, 19.545909], [4.324567, 3.82326, 3.497118], [4.324567, 3.82326, 11.178127], [4.324567, 3.82326, 18.859136], [4.953344, 5.301417, 5.760757], [4.953344, 5.301417, 13.441766], [3.185656, 2.588417, 5.760757], [3.185656, 2.588417, 13.441766], [3.185656, 2.588417, 21.122775], [-0.0, -0.0, 0.0], [-0.0, -0.0, 7.681009], [-0.0, -0.0, 15.362018], [2.713, 2.713, 7.681009], [2.713, 2.713, 15.362018], [-0.0, -0.0, 3.840504], [-0.0, -0.0, 11.521513], [-0.0, -0.0, 19.202522], [2.713, 2.713, 3.840504], [2.713, 2.713, 11.521513], [2.713, 2.713, 19.202522], [2.750811, 5.222909, 1.920252], [2.750811, 5.222909, 9.601261], [2.750811, 5.222909, 17.28227], [5.388189, 2.509909, 1.920252], [5.388189, 2.509909, 9.601261], [5.388189, 2.509909, 17.28227], [2.675189, 0.203091, 5.760757], [2.675189, 0.203091, 13.441766], [0.037811, 2.916091, 5.760757], [0.037811, 2.916091, 13.441766], [0.037811, 2.916091, 21.122775], [1.164616, 1.548374, 22.778854], [1.164616, 1.548374, 30.564554], [1.164616, 1.548374, 38.350254], [3.900501, 1.18749, 23.069121], [3.900501, 1.18749, 30.854821], [3.900501, 1.18749, 38.640521], [3.900501, 1.18749, 46.426221], [1.525499, 4.23851, 23.069278], [1.525499, 4.23851, 30.854978], [1.525499, 4.23851, 38.640678], [4.261384, 3.877626, 23.359546], [4.261384, 3.877626, 31.145246], [4.261384, 3.877626, 38.930946], [4.261384, 3.877626, 0.290346], [0.162685, 0.245554, 25.015625], [0.162685, 0.245554, 32.801325], [0.162685, 0.245554, 40.587025], [2.467604, 2.550217, 25.015625], [2.467604, 2.550217, 32.801325], [2.467604, 2.550217, 40.587025], [1.164616, 1.548374, 27.252395], [1.164616, 1.548374, 35.038095], [1.164616, 1.548374, 42.823795], [3.900501, 1.18749, 26.962128], [3.900501, 1.18749, 34.747828], [3.900501, 1.18749, 42.533528], [1.525499, 4.23851, 26.961971], [1.525499, 4.23851, 34.747671], [1.525499, 4.23851, 42.533371], [4.261384, 3.877626, 26.671704], [4.261384, 3.877626, 34.457404], [4.261384, 3.877626, 42.243104], [5.263315, 5.180446, 21.122775], [5.263315, 5.180446, 28.908475], [5.263315, 5.180446, 36.694175], [5.263315, 5.180446, 44.479875], [2.958396, 2.875783, 28.908475], [2.958396, 2.875783, 36.694175], [2.958396, 2.875783, 44.479875], [-0.0, 0.0, 23.0692], [-0.0, 0.0, 30.8549], [-0.0, 0.0, 38.6406], [2.713, 2.713, 23.0692], [2.713, 2.713, 30.8549], [2.713, 2.713, 38.6406], [2.713, 2.713, 0.0], [-0.0, 0.0, 26.96205], [-0.0, 0.0, 34.74775], [-0.0, 0.0, 42.53345], [2.713, 2.713, 26.96205], [2.713, 2.713, 34.74775], [2.713, 2.713, 42.53345], [2.770022, 5.368625, 25.015625], [2.770022, 5.368625, 32.801325], [2.770022, 5.368625, 40.587025], [0.065879, 2.647023, 25.015625], [0.065879, 2.647023, 32.801325], [0.065879, 2.647023, 40.587025], [2.655978, 0.057375, 21.122775], [2.655978, 0.057375, 28.908475], [2.655978, 0.057375, 36.694175], [2.655978, 0.057375, 44.479875], [5.360121, 2.778977, 28.908475], [5.360121, 2.778977, 36.694175], [5.360121, 2.778977, 44.479875]]}, "structure_after_relaxing_A": {"symbols": ["O", "O", "O", "O", "O", "O", "O", "O", "O", "O", "O", "O", "O", "O", "O", "O", "O", "O", "O", "O", "O", "O", "O", "O", "O", "O", "O", "O", "O", "O", "O", "O", "O", "Sb", "Sb", "Sb", "Sb", "Sb", "Sb", "Sb", "Sb", "Sb", "Sb", "Sb", "Na", "Na", "Na", "Na", "Na", "Na", "Na", "Na", "Na", "Na", "Na", "O", "O", "O", "O", "O", "O", "O", "O", "O", "O", "O", "O", "O", "O", "O", "O", "O", "O", "O", "O", "O", "O", "O", "O", "O", "O", "O", "O", "O", "O", "O", "O", "O", "O", "O", "O", "O", "O", "O", "Ti", "Ti", "Ti", "Ti", "Ti", "Ti", "Ti", "Ti", "Ti", "Ti", "Ti", "Ti", "Ti", "Sr", "Sr", "Sr", "Ca", "Ca", "Ca", "Sr", "Sr", "Sr", "Sr", "Ca", "Ca", "Ca"], "cell": [[5.426, 0.0, 0.0], [0.0, 5.426, 0.0], [0.0, 0.0, 46.4263]], "positions": [[1.143253, 1.542305, 46.056922], [1.101433, 1.60274, 7.337622], [1.101021, 1.602547, 15.000737], [3.814433, 1.11026, 8.024395], [3.810213, 1.104649, 15.692659], [1.510057, 4.200166, 46.178273], [1.611567, 4.31574, 7.337622], [1.613837, 4.318362, 15.038496], [4.324567, 3.82326, 8.024395], [4.325169, 3.82196, 15.698648], [0.449102, 0.144248, 1.937884], [0.472656, 0.124583, 9.601261], [0.443162, 0.172913, 17.268639], [2.320917, 2.766642, 1.922991], [2.240344, 2.837583, 9.601261], [2.257771, 2.773193, 17.268364], [1.09972, 1.603018, 4.202314], [1.101433, 1.60274, 11.8649], [1.106301, 1.601593, 19.568566], [3.805771, 1.096724, 3.516449], [3.814433, 1.11026, 11.178127], [3.780627, 1.061095, 18.968455], [1.610867, 4.318738, 4.170877], [1.611567, 4.31574, 11.8649], [1.649406, 4.347726, 19.370368], [4.330378, 3.821128, 3.491276], [4.324567, 3.82326, 11.178127], [4.329465, 3.811751, 18.820186], [4.948862, 5.292796, 5.769185], [4.953344, 5.301417, 13.441766], [3.188541, 2.59421, 5.764172], [3.185656, 2.588417, 13.441766], [3.04801, 2.773893, 21.116153], [-0.004215, -0.005144, 0.030869], [0.0, 0.0, 7.681009], [-0.003896, 0.003723, 15.353125], [2.713, 2.713, 7.681009], [2.715001, 2.708278, 15.35308], [-0.0043, 0.005968, 3.855249], [0.0, 0.0, 11.521513], [0.00583, -0.018849, 19.184507], [2.713661, 2.711891, 3.845598], [2.713, 2.713, 11.521513], [2.717311, 2.711238, 19.187711], [2.747016, 5.250413, 1.88571], [2.750811, 5.222909, 9.601261], [2.736783, 5.227857, 17.272616], [5.410993, 2.563213, 1.867552], [5.388189, 2.509909, 9.601261], [5.406827, 2.52157, 17.258064], [2.672569, 0.203133, 5.754412], [2.675189, 0.203091, 13.441766], [0.037759, 2.918777, 5.762903], [0.037811, 2.916091, 13.441766], [-0.018211, 2.779176, 21.366797], [1.277107, 1.473916, 22.888939], [1.164616, 1.548374, 30.564554], [1.168073, 1.551055, 38.348966], [3.995387, 1.272046, 23.229163], [3.900501, 1.18749, 30.854821], [3.914742, 1.195286, 38.667711], [3.82996, 1.130791, 46.606319], [1.499021, 4.201753, 23.049864], [1.525499, 4.23851, 30.854978], [1.530757, 4.249159, 38.608077], [4.204889, 3.970135, 23.402034], [4.261384, 3.877626, 31.145246], [4.269463, 3.886412, 38.92609], [4.259572, 3.844402, 0.237162], [0.213665, 0.19829, 25.046169], [0.162685, 0.245554, 32.801325], [0.205685, 0.206782, 40.587431], [2.438477, 2.606958, 25.046852], [2.467604, 2.550217, 32.801325], [2.437458, 2.595335, 40.571727], [1.183231, 1.554228, 27.274429], [1.164616, 1.548374, 35.038095], [1.166376, 1.529186, 42.793464], [3.92554, 1.204603, 26.941139], [3.900501, 1.18749, 34.747828], [3.902287, 1.1806, 42.422168], [1.549376, 4.256517, 27.027787], [1.525499, 4.23851, 34.747671], [1.498589, 4.211914, 42.621378], [4.281005, 3.881414, 26.688814], [4.261384, 3.877626, 34.457404], [4.253682, 3.877768, 42.23882], [5.182259, 5.263037, 21.1213], [5.250727, 5.187111, 28.920068], [5.263315, 5.180446, 36.694175], [5.154405, 5.259815, 44.48134], [2.973831, 2.868735, 28.921049], [2.958396, 2.875783, 36.694175], [3.032657, 2.759176, 44.461368], [-0.015435, -0.024419, 23.13019], [0.0, 0.0, 30.8549], [-0.011212, -0.02563, 38.618373], [2.680189, 2.694759, 23.120407], [2.713, 2.713, 30.8549], [2.688031, 2.701538, 38.652386], [2.714642, 2.718498, 0.083218], [-0.032178, -0.040007, 26.976253], [0.0, 0.0, 34.74775], [0.020743, 0.052845, 42.486426], [2.660116, 2.704068, 26.98905], [2.713, 2.713, 34.74775], [2.763579, 2.741165, 42.564678], [2.737982, 5.366278, 25.044712], [2.770022, 5.368625, 32.801325], [2.758132, 5.355255, 40.574217], [-0.011659, 2.595816, 25.002343], [0.065879, 2.647023, 32.801325], [0.05097, 2.632392, 40.571251], [2.691061, 0.08526, 21.281495], [2.656386, 0.062191, 28.921488], [2.655978, 0.057375, 36.694175], [2.676548, 0.110152, 44.444267], [5.347533, 2.769839, 28.913237], [5.360121, 2.778977, 36.694175], [5.445401, 2.863147, 44.417494]]}}, "run_times": ["r²SCAN relaxation of a strained layer in the DFT code, 4 runs (20 atoms): 31 to 69 s each on 16 vCPUs (AMD EPYC, Intel Xeon).", "r²SCAN bands and permittivity of a strained layer in the DFT code, 2 runs (20 atoms): 72 to 93 s each on 16 vCPUs (AMD EPYC, Intel Xeon).", "r²SCAN, HSE06, dielectric-dependent hybrid and spin–orbit levels of a strained layer in the DFT code, 2 runs (20 atoms): 76 to 169 s each on 16 vCPUs (AMD EPYC, Intel Xeon).", "r²SCAN relaxation of the superlattice (120 atoms): 441 s on 16 vCPUs (Intel Xeon)."]}